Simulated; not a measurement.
{"material": "amorphous La₀.₅Si₀.₅O₁.₀₇N₀.₄₆ on GaN", "family": "amorphous insulators on GaN and silicon carbide", "design": {"channel": "GaN", "host": "La", "guest": "Si", "share": 0.5, "nitrogen": 0.3}, "what": "one periodic stack of amorphous La₀.₅Si₀.₅O₁.₀₇N₀.₄₆ and GaN(0001), with two interfaces", "formula": "Ga120La22H18N142O53Si22", "method": "Quenched from the melt with the learned potential PET-MAD, and partly relaxed in r²SCAN with the channel's inner planes held. The barriers use this stack's line-up, HSE06 edges for the channel, and dielectric-dependent PBE0 edges for the vibrating glass. The channel is two mirrored halves, whose backs are capped with hydrogen and face each other across a gap.", "check_against_measurements": {"summary": "Barriers for holes were compared with 18 photoemission values from three groups, mostly of simple oxides on GaN. A change of insulator within one group's values was 0.63 eV off, against 1.03 eV for predicting no change, but among the metal oxides alone it was hardly better than predicting no change. Barriers for electrons failed the same check (1.6 eV off, no better than no change), and oxynitrides, the interface's own dipole and the other properties are unchecked.", "properties": {"barrier for holes": {"bar": "missed, with an error in a change of 0.63 eV, where 0.5 was allowed and predicting no change gives 1.03", "least_change_taken_as_resolved": "0.65 eV"}}, "failed": {"barrier for electrons": "an error in a change of 1.63 eV, against a bar of 0.50 and 1.60 for predicting no change"}}, "known_limit": "Against 12 measured cases on GaN and SiC, ten of this method's conduction edges were within about 0.8 eV, as often high as low. MgO's was about 3 eV too low, and that of an oxide of Al and Ti 1.5 eV too high. So a change in the barrier for electrons between insulators was no better than predicting none.", "caveats": ["By our own rule, a cell is partly crystallised if its cations' strongest Bragg peak is over half a perfect crystal's. Glassy ones have 0.15 to 0.4 of it, and some lie between.", "The hybrid's gaps of these glasses can miss those of real films by about 2 eV either way. Silica's is 9.9 eV against a measured 8.9 (Afanas'ev and Stesmans, 2000), and MgO's barriers on GaN are 2.3 eV for holes and 0.1 for electrons, against a measured 1.2 and 2.8 (Supardan and colleagues, 2019)."], "against_photoemission": "This very pair wasn't compared. In the check's La₂O₃ on GaN, the barrier for holes is 0.97 eV below one group's measured value. In the check's SiO₂ on GaN, the barrier for holes is within 0.1 eV of the median of 2 series of measurements (whose values span 1.2 eV). Nitrogen moves the valence edge, and this design may miss by another amount.", "quench_ps": 13.8, "partly_crystallised": false, "strongest_bragg_peak_of_the_cations": 0.2, "barriers_ev": {"electrons": 1.101, "holes": 0.71}, "r2scan_gap_at_one_k_point_ev": 2.042, "largest_force_left_ev_angstrom": 0.158, "structure_from_learned_potential": {"lattice_angstrom": [[9.567, 5.524, 0.0], [-9.567, 5.524, 0.0], [0.0, 0.0, 47.415]], "sites_fractional": [["Ga", 0.9968, 0.4936, 0.5917], ["Ga", 0.168, 0.8556, 0.5912], ["Ga", 0.0223, 0.0012, 0.5881], ["Ga", 0.1561, 0.3223, 0.588], ["Ga", 0.3326, 0.6703, 0.5939], ["Ga", 0.3128, 0.1464, 0.589], ["Ga", 0.4868, 0.4908, 0.5935], ["Ga", 0.6669, 0.8262, 0.5959], ["Ga", 0.4982, 0.9981, 0.5924], ["Ga", 0.6635, 0.3317, 0.5933], ["Ga", 0.8451, 0.6688, 0.59], ["Ga", 0.8294, 0.1611, 0.5969], ["N", 0.1637, 0.6739, 0.5813], ["N", 0.3404, 0.9982, 0.5751], ["N", 0.1687, 0.1692, 0.5729], ["N", 0.3247, 0.4986, 0.5784], ["N", 0.5044, 0.8335, 0.5795], ["N", 0.4901, 0.3231, 0.5806], ["N", 0.6656, 0.6583, 0.5801], ["N", 0.84, 0.9957, 0.5819], ["N", 0.6668, 0.1654, 0.5802], ["N", 0.8298, 0.4938, 0.5784], ["N", 0.9989, 0.8301, 0.5743], ["N", 0.9898, 0.326, 0.5778], ["Ga", 0.1668, 0.6682, 0.5383], ["Ga", 0.3347, 0.9995, 0.5354], ["Ga", 0.1671, 0.1672, 0.5338], ["Ga", 0.3328, 0.5005, 0.5373], ["Ga", 0.5009, 0.8335, 0.538], ["Ga", 0.4989, 0.3322, 0.5379], ["Ga", 0.6665, 0.6661, 0.5382], ["Ga", 0.8335, 0.9996, 0.5387], ["Ga", 0.6671, 0.1665, 0.5382], ["Ga", 0.8327, 0.4987, 0.5371], ["Ga", 0.9998, 0.8326, 0.5347], ["Ga", 0.9973, 0.3317, 0.537], ["N", 0.0, 0.5, 0.5235], ["N", 0.1667, 0.8333, 0.5235], ["N", 0.0, 0.0, 0.5235], ["N", 0.1667, 0.3333, 0.5235], ["N", 0.3333, 0.6667, 0.5235], ["N", 0.3333, 0.1667, 0.5235], ["N", 0.5, 0.5, 0.5235], ["N", 0.6667, 0.8333, 0.5235], ["N", 0.5, 0.0, 0.5235], ["N", 0.6667, 0.3333, 0.5235], ["N", 0.8333, 0.6667, 0.5235], ["N", 0.8333, 0.1667, 0.5235], ["Ga", 0.0, 0.5, 0.4822], ["Ga", 0.1667, 0.8333, 0.4822], ["Ga", 0.0, 0.0, 0.4822], ["Ga", 0.1667, 0.3333, 0.4822], ["Ga", 0.3333, 0.6667, 0.4822], ["Ga", 0.3333, 0.1667, 0.4822], ["Ga", 0.5, 0.5, 0.4822], ["Ga", 0.6667, 0.8333, 0.4822], ["Ga", 0.5, 0.0, 0.4822], ["Ga", 0.6667, 0.3333, 0.4822], ["Ga", 0.8333, 0.6667, 0.4822], ["Ga", 0.8333, 0.1667, 0.4822], ["N", 0.1667, 0.6667, 0.4687], ["N", 0.3333, 1.0, 0.4687], ["N", 0.1667, 0.1667, 0.4687], ["N", 0.3333, 0.5, 0.4687], ["N", 0.5, 0.8333, 0.4687], ["N", 0.5, 0.3333, 0.4687], ["N", 0.6667, 0.6667, 0.4687], ["N", 0.8333, 1.0, 0.4687], ["N", 0.6667, 0.1667, 0.4687], ["N", 0.8333, 0.5, 0.4687], ["N", 0.0, 0.8333, 0.4687], ["N", 1.0, 0.3333, 0.4687], ["Ga", 0.1667, 0.6667, 0.4274], ["Ga", 0.3333, 1.0, 0.4274], ["Ga", 0.1667, 0.1667, 0.4274], ["Ga", 0.3333, 0.5, 0.4274], ["Ga", 0.5, 0.8333, 0.4274], ["Ga", 0.5, 0.3333, 0.4274], ["Ga", 0.6667, 0.6667, 0.4274], ["Ga", 0.8333, 1.0, 0.4274], ["Ga", 0.6667, 0.1667, 0.4274], ["Ga", 0.8333, 0.5, 0.4274], ["Ga", 0.0, 0.8333, 0.4274], ["Ga", 1.0, 0.3333, 0.4274], ["N", 0.0, 0.5, 0.4139], ["N", 0.1667, 0.8333, 0.4139], ["N", 0.0, 0.0, 0.4139], ["N", 0.1667, 0.3333, 0.4139], ["N", 0.3333, 0.6667, 0.4139], ["N", 0.3333, 0.1667, 0.4139], ["N", 0.5, 0.5, 0.4139], ["N", 0.6667, 0.8333, 0.4139], ["N", 0.5, 0.0, 0.4139], ["N", 0.6667, 0.3333, 0.4139], ["N", 0.8333, 0.6667, 0.4139], ["N", 0.8333, 0.1667, 0.4139], ["Ga", 0.0, 0.5, 0.3726], ["Ga", 0.1667, 0.8333, 0.3726], ["Ga", 0.0, 0.0, 0.3726], ["Ga", 0.1667, 0.3333, 0.3726], ["Ga", 0.3333, 0.6667, 0.3726], ["Ga", 0.3333, 0.1667, 0.3726], ["Ga", 0.5, 0.5, 0.3726], ["Ga", 0.6667, 0.8333, 0.3726], ["Ga", 0.5, 0.0, 0.3726], ["Ga", 0.6667, 0.3333, 0.3726], ["Ga", 0.8333, 0.6667, 0.3726], ["Ga", 0.8333, 0.1667, 0.3726], ["N", 0.1667, 0.6667, 0.3591], ["N", 0.3333, 1.0, 0.3591], ["N", 0.1667, 0.1667, 0.3591], ["N", 0.3333, 0.5, 0.3591], ["N", 0.5, 0.8333, 0.3591], ["N", 0.5, 0.3333, 0.3591], ["N", 0.6667, 0.6667, 0.3591], ["N", 0.8333, 1.0, 0.3591], ["N", 0.6667, 0.1667, 0.3591], ["N", 0.8333, 0.5, 0.3591], ["N", 0.0, 0.8333, 0.3591], ["N", 1.0, 0.3333, 0.3591], ["H", 0.3333, 1.0, 0.3376], ["H", 0.1667, 0.1667, 0.3376], ["H", 0.3333, 0.5, 0.3376], ["H", 0.5, 0.8333, 0.3376], ["H", 0.6667, 0.6667, 0.3376], ["H", 0.6667, 0.1667, 0.3376], ["H", 0.8333, 0.5, 0.3376], ["H", 0.0, 0.8333, 0.3376], ["H", 1.0, 0.3333, 0.3376], ["Ga", 0.0027, 0.5029, 0.0041], ["Ga", 0.1699, 0.8352, 0.0062], ["Ga", 0.0028, 0.0008, 0.0009], ["Ga", 0.1732, 0.3462, 0.0008], ["Ga", 0.3408, 0.674, 0.0029], ["Ga", 0.34, 0.1629, 0.9969], ["Ga", 0.5092, 0.5028, 0.9942], ["Ga", 0.6712, 0.8349, 0.0013], ["Ga", 0.5034, 0.0019, 0.9992], ["Ga", 0.672, 0.3333, 0.9989], ["Ga", 0.8372, 0.6697, 0.0021], ["Ga", 0.8347, 0.1655, 0.0005], ["N", 0.1706, 0.6676, 0.0164], ["N", 0.3395, 0.0034, 0.0147], ["N", 0.1723, 0.1732, 0.0107], ["N", 0.344, 0.5052, 0.0128], ["N", 0.507, 0.8388, 0.014], ["N", 0.5035, 0.334, 0.0108], ["N", 0.6674, 0.6657, 0.014], ["N", 0.8384, 0.0024, 0.0137], ["N", 0.6707, 0.1683, 0.0141], ["N", 0.834, 0.5007, 0.0139], ["N", 0.0015, 0.8373, 0.016], ["N", 0.0013, 0.3322, 0.0139], ["Ga", 0.1674, 0.6665, 0.0566], ["Ga", 0.3359, 0.0024, 0.0553], ["Ga", 0.1683, 0.1676, 0.0538], ["Ga", 0.3363, 0.5007, 0.0544], ["Ga", 0.5014, 0.835, 0.0551], ["Ga", 0.5005, 0.3341, 0.0531], ["Ga", 0.6654, 0.6654, 0.0546], ["Ga", 0.8339, 0.0002, 0.055], ["Ga", 0.6669, 0.167, 0.0547], ["Ga", 0.8321, 0.4995, 0.0552], ["Ga", 0.9991, 0.8337, 0.0563], ["Ga", 0.9999, 0.3321, 0.0553], ["N", 0.0, 0.5, 0.0683], ["N", 0.1667, 0.8333, 0.0683], ["N", 0.0, 0.0, 0.0683], ["N", 0.1667, 0.3333, 0.0683], ["N", 0.3333, 0.6667, 0.0683], ["N", 0.3333, 0.1667, 0.0683], ["N", 0.5, 0.5, 0.0683], ["N", 0.6667, 0.8333, 0.0683], ["N", 0.5, 0.0, 0.0683], ["N", 0.6667, 0.3333, 0.0683], ["N", 0.8333, 0.6667, 0.0683], ["N", 0.8333, 0.1667, 0.0683], ["Ga", 0.0, 0.5, 0.1095], ["Ga", 0.1667, 0.8333, 0.1095], ["Ga", 0.0, 0.0, 0.1095], ["Ga", 0.1667, 0.3333, 0.1095], ["Ga", 0.3333, 0.6667, 0.1095], ["Ga", 0.3333, 0.1667, 0.1095], ["Ga", 0.5, 0.5, 0.1095], ["Ga", 0.6667, 0.8333, 0.1095], ["Ga", 0.5, 0.0, 0.1095], ["Ga", 0.6667, 0.3333, 0.1095], ["Ga", 0.8333, 0.6667, 0.1095], ["Ga", 0.8333, 0.1667, 0.1095], ["N", 0.1667, 0.6667, 0.1231], ["N", 0.3333, 1.0, 0.1231], ["N", 0.1667, 0.1667, 0.1231], ["N", 0.3333, 0.5, 0.1231], ["N", 0.5, 0.8333, 0.1231], ["N", 0.5, 0.3333, 0.1231], ["N", 0.6667, 0.6667, 0.1231], ["N", 0.8333, 1.0, 0.1231], ["N", 0.6667, 0.1667, 0.1231], ["N", 0.8333, 0.5, 0.1231], ["N", 0.0, 0.8333, 0.1231], ["N", 1.0, 0.3333, 0.1231], ["Ga", 0.1667, 0.6667, 0.1643], ["Ga", 0.3333, 1.0, 0.1643], ["Ga", 0.1667, 0.1667, 0.1643], ["Ga", 0.3333, 0.5, 0.1643], ["Ga", 0.5, 0.8333, 0.1643], ["Ga", 0.5, 0.3333, 0.1643], ["Ga", 0.6667, 0.6667, 0.1643], ["Ga", 0.8333, 1.0, 0.1643], ["Ga", 0.6667, 0.1667, 0.1643], ["Ga", 0.8333, 0.5, 0.1643], ["Ga", 0.0, 0.8333, 0.1643], ["Ga", 1.0, 0.3333, 0.1643], ["N", 0.0, 0.5, 0.1778], ["N", 0.1667, 0.8333, 0.1778], ["N", 0.0, 0.0, 0.1778], ["N", 0.1667, 0.3333, 0.1778], ["N", 0.3333, 0.6667, 0.1778], ["N", 0.3333, 0.1667, 0.1778], ["N", 0.5, 0.5, 0.1778], ["N", 0.6667, 0.8333, 0.1778], ["N", 0.5, 0.0, 0.1778], ["N", 0.6667, 0.3333, 0.1778], ["N", 0.8333, 0.6667, 0.1778], ["N", 0.8333, 0.1667, 0.1778], ["Ga", 0.0, 0.5, 0.2191], ["Ga", 0.1667, 0.8333, 0.2191], ["Ga", 0.0, 0.0, 0.2191], ["Ga", 0.1667, 0.3333, 0.2191], ["Ga", 0.3333, 0.6667, 0.2191], ["Ga", 0.3333, 0.1667, 0.2191], ["Ga", 0.5, 0.5, 0.2191], ["Ga", 0.6667, 0.8333, 0.2191], ["Ga", 0.5, 0.0, 0.2191], ["Ga", 0.6667, 0.3333, 0.2191], ["Ga", 0.8333, 0.6667, 0.2191], ["Ga", 0.8333, 0.1667, 0.2191], ["N", 0.1667, 0.6667, 0.2326], ["N", 0.3333, 1.0, 0.2326], ["N", 0.1667, 0.1667, 0.2326], ["N", 0.3333, 0.5, 0.2326], ["N", 0.5, 0.8333, 0.2326], ["N", 0.5, 0.3333, 0.2326], ["N", 0.6667, 0.6667, 0.2326], ["N", 0.8333, 1.0, 0.2326], ["N", 0.6667, 0.1667, 0.2326], ["N", 0.8333, 0.5, 0.2326], ["N", 0.0, 0.8333, 0.2326], ["N", 1.0, 0.3333, 0.2326], ["H", 0.3333, 1.0, 0.2541], ["H", 0.1667, 0.1667, 0.2541], ["H", 0.3333, 0.5, 0.2541], ["H", 0.5, 0.8333, 0.2541], ["H", 0.6667, 0.6667, 0.2541], ["H", 0.6667, 0.1667, 0.2541], ["H", 0.8333, 0.5, 0.2541], ["H", 0.0, 0.8333, 0.2541], ["H", 1.0, 0.3333, 0.2541], ["Si", 0.3498, 0.088, 0.8513], ["La", 0.809, 0.9853, 0.9203], ["O", 0.474, 0.2599, 0.7739], ["N", 0.0758, 0.1726, 0.6827], ["N", 0.1746, 0.0067, 0.6191], ["O", 0.2094, 0.6292, 0.8287], ["Si", 0.8657, 0.3879, 0.7489], ["O", 0.4212, 0.6698, 0.8855], ["N", 0.0896, 0.2983, 0.8494], ["O", 0.9402, 0.6696, 0.8089], ["O", 0.796, 0.4721, 0.7323], ["O", 0.2763, 0.3443, 0.893], ["Si", 0.1469, 0.2189, 0.8728], ["La", 0.9089, 0.5431, 0.9269], ["Si", 0.6619, 0.2401, 0.8356], ["N", 0.7821, 0.4157, 0.8343], ["O", 0.5032, 0.9121, 0.8488], ["O", 0.6801, 0.1438, 0.9157], ["La", 0.2031, 0.4125, 0.6554], ["La", 0.046, 0.3353, 0.8053], ["O", 0.8068, 0.1388, 0.9609], ["La", 0.8274, 0.3162, 0.6617], ["N", 0.7291, 0.1719, 0.8607], ["Si", 0.8025, 0.5185, 0.8644], ["O", 0.3086, 0.0079, 0.7582], ["O", 0.4815, 0.6798, 0.8319], ["La", 0.3154, 0.8894, 0.9312], ["Si", 0.3343, 0.1186, 0.783], ["La", 0.5326, 0.9154, 0.6676], ["O", 0.0243, 0.9487, 0.7549], ["Si", 0.6322, 0.7408, 0.7434], ["O", 0.0196, 0.4207, 0.7423], ["La", 0.9479, 0.037, 0.6468], ["O", 0.2784, 0.8213, 0.6905], ["O", 0.3856, 0.7777, 0.7885], ["O", 0.7525, 0.9889, 0.821], ["O", 0.8896, 0.6685, 0.6919], ["O", 0.5113, 0.2111, 0.849], ["O", 0.173, 0.2154, 0.7383], ["Si", 0.4781, 0.5322, 0.7032], ["N", 0.8533, 0.6969, 0.9622], ["N", 0.4632, 0.4911, 0.6336], ["N", 0.0562, 0.8147, 0.9196], ["O", 0.9706, 0.6056, 0.8743], ["La", 0.5408, 0.2325, 0.7251], ["O", 0.0026, 0.473, 0.6306], ["O", 0.9506, 0.1362, 0.7746], ["O", 0.0081, 0.9443, 0.8248], ["N", 0.5502, 0.5306, 0.9544], ["N", 0.2013, 0.1664, 0.7897], ["La", 0.2001, 0.2142, 0.9362], ["La", 0.4632, 0.4641, 0.7787], ["N", 0.5154, 0.0182, 0.9597], ["La", 0.1441, 0.5071, 0.875], ["O", 0.1082, 0.243, 0.6238], ["N", 0.0328, 0.0895, 0.8964], ["La", 0.0325, 0.8625, 0.8754], ["Si", 0.6799, 0.0102, 0.8483], ["Si", 0.161, 0.0751, 0.8208], ["O", 0.9277, 0.3477, 0.9012], ["O", 0.305, 0.1429, 0.7002], ["Si", 0.8156, 0.5105, 0.8038], ["Si", 0.0718, 0.1064, 0.763], ["O", 0.5768, 0.153, 0.6834], ["La", 0.5525, 0.5222, 0.8956], ["O", 0.2897, 0.501, 0.7958], ["Si", 0.2078, 0.2192, 0.7045], ["N", 0.3423, 0.6755, 0.6345], ["La", 0.1726, 0.7864, 0.7918], ["La", 0.1326, 0.6973, 0.651], ["O", 0.6845, 0.5282, 0.7946], ["La", 0.7079, 0.5905, 0.651], ["Si", 0.482, 0.6513, 0.6439], ["O", 0.6438, 0.1561, 0.8071], ["O", 0.147, 0.8375, 0.9681], ["Si", 0.765, 0.2688, 0.8917], ["N", 0.4747, 0.6477, 0.6805], ["O", 0.7086, 0.3146, 0.9604], ["O", 0.3141, 0.6829, 0.9644], ["O", 0.0981, 0.5189, 0.6826], ["N", 0.6478, 0.7942, 0.6364], ["N", 0.4767, 0.5893, 0.7367], ["La", 0.4236, 0.1741, 0.651], ["O", 0.8729, 0.4322, 0.7826], ["O", 0.7391, 0.2266, 0.7449], ["Si", 0.7665, 0.5866, 0.7151], ["O", 0.03, 0.5128, 0.9656], ["O", 0.2994, 0.9728, 0.8762], ["O", 0.324, 0.1412, 0.9583], ["O", 0.1308, 0.7222, 0.7457], ["N", 0.7166, 0.3958, 0.8914], ["O", 0.1672, 0.5936, 0.9209], ["Si", 0.5078, 0.7751, 0.8611], ["Si", 0.0139, 0.8383, 0.9519], ["N", 0.232, 0.1507, 0.8523], ["N", 0.806, 0.1367, 0.6378], ["O", 0.461, 0.0071, 0.6315], ["O", 0.6414, 0.7561, 0.7779], ["O", 0.9106, 0.6935, 0.6277], ["N", 0.7395, 0.6299, 0.861], ["O", 0.6464, 0.8841, 0.7315], ["O", 0.6575, 0.3482, 0.6339], ["O", 0.0077, 0.9834, 0.96], ["O", 0.7575, 0.7032, 0.7347], ["La", 0.6811, 0.014, 0.7747], ["O", 0.7247, 0.7324, 0.9168], ["Si", 0.6962, 0.6876, 0.9504], ["Si", 0.6699, 0.156, 0.9507], ["La", 0.128, 0.8847, 0.7192], ["N", 0.2951, 0.0282, 0.8157], ["O", 0.6788, 0.8856, 0.8707], ["Si", 0.1795, 0.5429, 0.9522], ["Si", 0.3466, 0.6539, 0.8107], ["La", 0.7757, 0.7672, 0.8177], ["N", 0.6026, 0.4775, 0.7006], ["La", 0.2282, 0.6091, 0.722], ["O", 0.6953, 0.8284, 0.9626], ["O", 0.3214, 0.3883, 0.6995], ["O", 0.1848, 0.3998, 0.9603]]}, "structure_after_r2scan": {"lattice_angstrom": [[9.567, 5.524, 0.0], [-9.567, 5.524, 0.0], [0.0, 0.0, 47.415]], "sites_fractional": [["Ga", 0.9947, 0.4934, 0.5917], ["Ga", 0.1674, 0.8553, 0.5912], ["Ga", 0.0212, 0.0009, 0.5878], ["Ga", 0.1556, 0.3227, 0.5881], ["Ga", 0.3296, 0.6689, 0.5942], ["Ga", 0.3122, 0.1466, 0.5885], ["Ga", 0.484, 0.4895, 0.5936], ["Ga", 0.6628, 0.8233, 0.5966], ["Ga", 0.4972, 0.9968, 0.5928], ["Ga", 0.6617, 0.331, 0.5931], ["Ga", 0.8431, 0.6687, 0.5899], ["Ga", 0.8294, 0.1612, 0.5967], ["N", 0.162, 0.6733, 0.5812], ["N", 0.3403, 0.9979, 0.5752], ["N", 0.1673, 0.1693, 0.5728], ["N", 0.3232, 0.4983, 0.5782], ["N", 0.5025, 0.8324, 0.5797], ["N", 0.489, 0.3231, 0.5802], ["N", 0.6637, 0.6575, 0.5802], ["N", 0.8379, 0.9939, 0.5823], ["N", 0.6657, 0.1647, 0.5802], ["N", 0.8284, 0.4939, 0.5783], ["N", 0.9979, 0.8294, 0.5742], ["N", 0.9893, 0.3266, 0.5777], ["Ga", 0.1666, 0.6683, 0.5384], ["Ga", 0.3348, 0.9994, 0.5355], ["Ga", 0.1671, 0.1674, 0.5338], ["Ga", 0.3324, 0.5005, 0.5373], ["Ga", 0.5006, 0.8335, 0.5382], ["Ga", 0.4987, 0.3323, 0.5378], ["Ga", 0.6661, 0.6661, 0.5383], ["Ga", 0.8331, 0.9991, 0.5389], ["Ga", 0.6668, 0.1663, 0.5383], ["Ga", 0.8326, 0.4988, 0.5371], ["Ga", 0.9998, 0.8325, 0.5347], ["Ga", 0.9973, 0.3318, 0.5371], ["N", 0.0, 0.5, 0.5235], ["N", 0.1667, 0.8333, 0.5235], ["N", 0.0, 0.0, 0.5235], ["N", 0.1667, 0.3333, 0.5235], ["N", 0.3333, 0.6667, 0.5235], ["N", 0.3333, 0.1667, 0.5235], ["N", 0.5, 0.5, 0.5235], ["N", 0.6667, 0.8333, 0.5235], ["N", 0.5, 0.0, 0.5235], ["N", 0.6667, 0.3333, 0.5235], ["N", 0.8333, 0.6667, 0.5235], ["N", 0.8333, 0.1667, 0.5235], ["Ga", 0.0, 0.5, 0.4822], ["Ga", 0.1667, 0.8333, 0.4822], ["Ga", 0.0, 0.0, 0.4822], ["Ga", 0.1667, 0.3333, 0.4822], ["Ga", 0.3333, 0.6667, 0.4822], ["Ga", 0.3333, 0.1667, 0.4822], ["Ga", 0.5, 0.5, 0.4822], ["Ga", 0.6667, 0.8333, 0.4822], ["Ga", 0.5, 0.0, 0.4822], ["Ga", 0.6667, 0.3333, 0.4822], ["Ga", 0.8333, 0.6667, 0.4822], ["Ga", 0.8333, 0.1667, 0.4822], ["N", 0.1667, 0.6667, 0.4687], ["N", 0.3333, 1.0, 0.4687], ["N", 0.1667, 0.1667, 0.4687], ["N", 0.3333, 0.5, 0.4687], ["N", 0.5, 0.8333, 0.4687], ["N", 0.5, 0.3333, 0.4687], ["N", 0.6667, 0.6667, 0.4687], ["N", 0.8333, 1.0, 0.4687], ["N", 0.6667, 0.1667, 0.4687], ["N", 0.8333, 0.5, 0.4687], ["N", 0.0, 0.8333, 0.4687], ["N", 1.0, 0.3333, 0.4687], ["Ga", 0.1667, 0.6667, 0.4274], ["Ga", 0.3333, 1.0, 0.4274], ["Ga", 0.1667, 0.1667, 0.4274], ["Ga", 0.3333, 0.5, 0.4274], ["Ga", 0.5, 0.8333, 0.4274], ["Ga", 0.5, 0.3333, 0.4274], ["Ga", 0.6667, 0.6667, 0.4274], ["Ga", 0.8333, 1.0, 0.4274], ["Ga", 0.6667, 0.1667, 0.4274], ["Ga", 0.8333, 0.5, 0.4274], ["Ga", 0.0, 0.8333, 0.4274], ["Ga", 1.0, 0.3333, 0.4274], ["N", 0.0, 0.5, 0.4139], ["N", 0.1667, 0.8333, 0.4139], ["N", 0.0, 0.0, 0.4139], ["N", 0.1667, 0.3333, 0.4139], ["N", 0.3333, 0.6667, 0.4139], ["N", 0.3333, 0.1667, 0.4139], ["N", 0.5, 0.5, 0.4139], ["N", 0.6667, 0.8333, 0.4139], ["N", 0.5, 0.0, 0.4139], ["N", 0.6667, 0.3333, 0.4139], ["N", 0.8333, 0.6667, 0.4139], ["N", 0.8333, 0.1667, 0.4139], ["Ga", 0.0, 0.5, 0.3726], ["Ga", 0.1667, 0.8333, 0.3726], ["Ga", 0.0, 0.0, 0.3726], ["Ga", 0.1667, 0.3333, 0.3726], ["Ga", 0.3333, 0.6667, 0.3726], ["Ga", 0.3333, 0.1667, 0.3726], ["Ga", 0.5, 0.5, 0.3726], ["Ga", 0.6667, 0.8333, 0.3726], ["Ga", 0.5, 0.0, 0.3726], ["Ga", 0.6667, 0.3333, 0.3726], ["Ga", 0.8333, 0.6667, 0.3726], ["Ga", 0.8333, 0.1667, 0.3726], ["N", 0.1667, 0.6667, 0.3591], ["N", 0.3333, 1.0, 0.3591], ["N", 0.1667, 0.1667, 0.3591], ["N", 0.3333, 0.5, 0.3591], ["N", 0.5, 0.8333, 0.3591], ["N", 0.5, 0.3333, 0.3591], ["N", 0.6667, 0.6667, 0.3591], ["N", 0.8333, 1.0, 0.3591], ["N", 0.6667, 0.1667, 0.3591], ["N", 0.8333, 0.5, 0.3591], ["N", 0.0, 0.8333, 0.3591], ["N", 1.0, 0.3333, 0.3591], ["H", 0.3333, 1.0, 0.3376], ["H", 0.1667, 0.1667, 0.3376], ["H", 0.3333, 0.5, 0.3376], ["H", 0.5, 0.8333, 0.3376], ["H", 0.6667, 0.6667, 0.3376], ["H", 0.6667, 0.1667, 0.3376], ["H", 0.8333, 0.5, 0.3376], ["H", 0.0, 0.8333, 0.3376], ["H", 1.0, 0.3333, 0.3376], ["Ga", 0.0017, 0.5041, 0.0035], ["Ga", 0.1675, 0.835, 0.0053], ["Ga", 0.0013, 0.0026, 0.0009], ["Ga", 0.1722, 0.3477, 0.0005], ["Ga", 0.3391, 0.6742, 0.0017], ["Ga", 0.3375, 0.1635, 0.9957], ["Ga", 0.5081, 0.5048, 0.9939], ["Ga", 0.6698, 0.8362, 0.0011], ["Ga", 0.5031, 0.0035, 0.9993], ["Ga", 0.6712, 0.335, 0.9987], ["Ga", 0.8358, 0.6713, 0.0015], ["Ga", 0.8337, 0.167, 0.0001], ["N", 0.1697, 0.6688, 0.0161], ["N", 0.3372, 0.0042, 0.014], ["N", 0.1717, 0.1747, 0.0104], ["N", 0.3426, 0.5062, 0.0127], ["N", 0.5051, 0.8389, 0.0138], ["N", 0.5015, 0.3339, 0.0103], ["N", 0.6669, 0.6674, 0.0139], ["N", 0.837, 0.004, 0.0137], ["N", 0.6707, 0.1705, 0.0142], ["N", 0.8335, 0.5024, 0.0137], ["N", 0.0003, 0.8387, 0.0158], ["N", 0.0005, 0.3336, 0.0137], ["Ga", 0.1675, 0.6668, 0.0562], ["Ga", 0.3355, 0.0024, 0.0548], ["Ga", 0.1684, 0.168, 0.0537], ["Ga", 0.3363, 0.5011, 0.0541], ["Ga", 0.5009, 0.8347, 0.0549], ["Ga", 0.5, 0.334, 0.0528], ["Ga", 0.6654, 0.6657, 0.0545], ["Ga", 0.8336, 0.0004, 0.0549], ["Ga", 0.667, 0.1673, 0.0547], ["Ga", 0.8321, 0.4998, 0.055], ["Ga", 0.9989, 0.8337, 0.056], ["Ga", 0.9997, 0.3323, 0.055], ["N", 0.0, 0.5, 0.0683], ["N", 0.1667, 0.8333, 0.0683], ["N", 0.0, 0.0, 0.0683], ["N", 0.1667, 0.3333, 0.0683], ["N", 0.3333, 0.6667, 0.0683], ["N", 0.3333, 0.1667, 0.0683], ["N", 0.5, 0.5, 0.0683], ["N", 0.6667, 0.8333, 0.0683], ["N", 0.5, 0.0, 0.0683], ["N", 0.6667, 0.3333, 0.0683], ["N", 0.8333, 0.6667, 0.0683], ["N", 0.8333, 0.1667, 0.0683], ["Ga", 0.0, 0.5, 0.1095], ["Ga", 0.1667, 0.8333, 0.1095], ["Ga", 0.0, 0.0, 0.1095], ["Ga", 0.1667, 0.3333, 0.1095], ["Ga", 0.3333, 0.6667, 0.1095], ["Ga", 0.3333, 0.1667, 0.1095], ["Ga", 0.5, 0.5, 0.1095], ["Ga", 0.6667, 0.8333, 0.1095], ["Ga", 0.5, 0.0, 0.1095], ["Ga", 0.6667, 0.3333, 0.1095], ["Ga", 0.8333, 0.6667, 0.1095], ["Ga", 0.8333, 0.1667, 0.1095], ["N", 0.1667, 0.6667, 0.1231], ["N", 0.3333, 1.0, 0.1231], ["N", 0.1667, 0.1667, 0.1231], ["N", 0.3333, 0.5, 0.1231], ["N", 0.5, 0.8333, 0.1231], ["N", 0.5, 0.3333, 0.1231], ["N", 0.6667, 0.6667, 0.1231], ["N", 0.8333, 1.0, 0.1231], ["N", 0.6667, 0.1667, 0.1231], ["N", 0.8333, 0.5, 0.1231], ["N", 0.0, 0.8333, 0.1231], ["N", 1.0, 0.3333, 0.1231], ["Ga", 0.1667, 0.6667, 0.1643], ["Ga", 0.3333, 1.0, 0.1643], ["Ga", 0.1667, 0.1667, 0.1643], ["Ga", 0.3333, 0.5, 0.1643], ["Ga", 0.5, 0.8333, 0.1643], ["Ga", 0.5, 0.3333, 0.1643], ["Ga", 0.6667, 0.6667, 0.1643], ["Ga", 0.8333, 1.0, 0.1643], ["Ga", 0.6667, 0.1667, 0.1643], ["Ga", 0.8333, 0.5, 0.1643], ["Ga", 0.0, 0.8333, 0.1643], ["Ga", 1.0, 0.3333, 0.1643], ["N", 0.0, 0.5, 0.1778], ["N", 0.1667, 0.8333, 0.1778], ["N", 0.0, 0.0, 0.1778], ["N", 0.1667, 0.3333, 0.1778], ["N", 0.3333, 0.6667, 0.1778], ["N", 0.3333, 0.1667, 0.1778], ["N", 0.5, 0.5, 0.1778], ["N", 0.6667, 0.8333, 0.1778], ["N", 0.5, 0.0, 0.1778], ["N", 0.6667, 0.3333, 0.1778], ["N", 0.8333, 0.6667, 0.1778], ["N", 0.8333, 0.1667, 0.1778], ["Ga", 0.0, 0.5, 0.2191], ["Ga", 0.1667, 0.8333, 0.2191], ["Ga", 0.0, 0.0, 0.2191], ["Ga", 0.1667, 0.3333, 0.2191], ["Ga", 0.3333, 0.6667, 0.2191], ["Ga", 0.3333, 0.1667, 0.2191], ["Ga", 0.5, 0.5, 0.2191], ["Ga", 0.6667, 0.8333, 0.2191], ["Ga", 0.5, 0.0, 0.2191], ["Ga", 0.6667, 0.3333, 0.2191], ["Ga", 0.8333, 0.6667, 0.2191], ["Ga", 0.8333, 0.1667, 0.2191], ["N", 0.1667, 0.6667, 0.2326], ["N", 0.3333, 1.0, 0.2326], ["N", 0.1667, 0.1667, 0.2326], ["N", 0.3333, 0.5, 0.2326], ["N", 0.5, 0.8333, 0.2326], ["N", 0.5, 0.3333, 0.2326], ["N", 0.6667, 0.6667, 0.2326], ["N", 0.8333, 1.0, 0.2326], ["N", 0.6667, 0.1667, 0.2326], ["N", 0.8333, 0.5, 0.2326], ["N", 0.0, 0.8333, 0.2326], ["N", 1.0, 0.3333, 0.2326], ["H", 0.3333, 1.0, 0.2541], ["H", 0.1667, 0.1667, 0.2541], ["H", 0.3333, 0.5, 0.2541], ["H", 0.5, 0.8333, 0.2541], ["H", 0.6667, 0.6667, 0.2541], ["H", 0.6667, 0.1667, 0.2541], ["H", 0.8333, 0.5, 0.2541], ["H", 0.0, 0.8333, 0.2541], ["H", 1.0, 0.3333, 0.2541], ["Si", 0.3446, 0.1052, 0.8512], ["La", 0.7994, 0.9855, 0.9188], ["O", 0.4635, 0.2814, 0.7738], ["N", 0.0817, 0.1704, 0.6801], ["N", 0.1742, 0.0063, 0.6185], ["O", 0.21, 0.6485, 0.8276], ["Si", 0.8632, 0.3983, 0.7501], ["O", 0.4123, 0.6619, 0.8815], ["N", 0.0786, 0.3015, 0.8467], ["O", 0.9432, 0.682, 0.8128], ["O", 0.7988, 0.486, 0.7332], ["O", 0.2537, 0.3491, 0.893], ["Si", 0.1309, 0.2246, 0.8718], ["La", 0.9059, 0.546, 0.9259], ["Si", 0.6508, 0.2487, 0.8346], ["N", 0.7737, 0.4228, 0.8343], ["O", 0.4865, 0.9081, 0.847], ["O", 0.67, 0.1469, 0.9155], ["La", 0.1955, 0.4053, 0.6568], ["La", 0.0379, 0.3254, 0.8007], ["O", 0.807, 0.1449, 0.9603], ["La", 0.8192, 0.3095, 0.6618], ["N", 0.7078, 0.1729, 0.8601], ["Si", 0.7887, 0.5231, 0.8643], ["O", 0.3144, 0.0273, 0.7582], ["O", 0.4758, 0.6843, 0.8276], ["La", 0.3197, 0.9337, 0.9311], ["Si", 0.3291, 0.1353, 0.7829], ["La", 0.5217, 0.9085, 0.6704], ["O", 0.0181, 0.9161, 0.765], ["Si", 0.6302, 0.7518, 0.7409], ["O", 0.0147, 0.4205, 0.7437], ["La", 0.9423, 0.0302, 0.6464], ["O", 0.2733, 0.822, 0.6911], ["O", 0.3853, 0.7948, 0.7863], ["O", 0.736, 0.9959, 0.8196], ["O", 0.8872, 0.6681, 0.6909], ["O", 0.5039, 0.2313, 0.8479], ["O", 0.1315, 0.1395, 0.7348], ["Si", 0.4688, 0.5254, 0.7048], ["N", 0.8493, 0.6998, 0.9616], ["N", 0.4564, 0.4864, 0.6334], ["N", 0.0528, 0.8291, 0.9189], ["O", 0.9576, 0.6119, 0.8744], ["La", 0.5394, 0.2441, 0.7254], ["O", 0.9947, 0.4711, 0.6306], ["O", 0.9286, 0.1105, 0.7727], ["O", 0.0016, 0.9624, 0.8263], ["N", 0.5464, 0.5345, 0.9546], ["N", 0.1879, 0.1744, 0.7888], ["La", 0.1843, 0.2131, 0.9348], ["La", 0.4725, 0.4923, 0.7818], ["N", 0.5165, 0.025, 0.9602], ["La", 0.1305, 0.5096, 0.8724], ["O", 0.1062, 0.2432, 0.6235], ["N", 0.0179, 0.0931, 0.8952], ["La", 0.0276, 0.8656, 0.8744], ["Si", 0.6623, 0.013, 0.8473], ["Si", 0.1554, 0.0907, 0.8211], ["O", 0.9142, 0.3486, 0.8992], ["O", 0.308, 0.141, 0.6988], ["Si", 0.8203, 0.525, 0.805], ["Si", 0.05, 0.0755, 0.7648], ["O", 0.5733, 0.1512, 0.6845], ["La", 0.5407, 0.527, 0.8949], ["O", 0.2766, 0.5159, 0.7916], ["Si", 0.202, 0.2054, 0.7041], ["N", 0.3339, 0.6701, 0.6346], ["La", 0.1639, 0.8025, 0.7916], ["La", 0.1215, 0.6904, 0.6523], ["O", 0.6979, 0.55, 0.7926], ["La", 0.7013, 0.5856, 0.6507], ["Si", 0.4716, 0.6446, 0.6443], ["O", 0.627, 0.1638, 0.806], ["O", 0.1411, 0.8395, 0.9674], ["Si", 0.7501, 0.2715, 0.891], ["N", 0.4526, 0.6296, 0.6807], ["O", 0.707, 0.3197, 0.9601], ["O", 0.3109, 0.6798, 0.9636], ["O", 0.0927, 0.5155, 0.6837], ["N", 0.6385, 0.7872, 0.6372], ["N", 0.4768, 0.5957, 0.7373], ["La", 0.4162, 0.1663, 0.6508], ["O", 0.8804, 0.4502, 0.7834], ["O", 0.7342, 0.2379, 0.7467], ["Si", 0.7648, 0.5935, 0.7146], ["O", 0.027, 0.5161, 0.9651], ["O", 0.3015, 0.9947, 0.877], ["O", 0.3169, 0.1372, 0.9564], ["O", 0.1326, 0.7296, 0.7462], ["N", 0.7059, 0.4011, 0.8914], ["O", 0.157, 0.5806, 0.9193], ["Si", 0.4984, 0.7728, 0.858], ["Si", 0.0082, 0.8422, 0.9516], ["N", 0.2261, 0.1648, 0.8526], ["N", 0.8075, 0.1375, 0.6374], ["O", 0.4593, 0.0024, 0.6318], ["O", 0.6486, 0.7769, 0.7753], ["O", 0.9045, 0.6956, 0.6276], ["N", 0.7233, 0.6322, 0.8598], ["O", 0.6308, 0.8872, 0.7276], ["O", 0.6538, 0.3474, 0.6334], ["O", 0.0029, 0.9872, 0.9602], ["O", 0.7583, 0.7214, 0.7308], ["La", 0.6529, 0.01, 0.7741], ["O", 0.7183, 0.7358, 0.9165], ["Si", 0.6916, 0.6904, 0.9502], ["Si", 0.67, 0.1618, 0.9506], ["La", 0.1305, 0.8927, 0.7204], ["N", 0.2897, 0.0456, 0.8156], ["O", 0.6666, 0.8881, 0.8688], ["Si", 0.1753, 0.543, 0.9512], ["Si", 0.3382, 0.6666, 0.8079], ["La", 0.7785, 0.784, 0.816], ["N", 0.5993, 0.4796, 0.7012], ["La", 0.2256, 0.6101, 0.7231], ["O", 0.6913, 0.8314, 0.9624], ["O", 0.3103, 0.3772, 0.7057], ["O", 0.1778, 0.3976, 0.9601]]}, "definitions": "The barrier for holes is the channel's valence edge less the insulator's, and that for electrons is the insulator's conduction edge less the channel's. By our own rule, the glass's valence edge passes over one filled level for every 20 anions, which in oxides usually puts it 0.2 to 0.7 eV under the highest, and with nitrogen can put it further. Its conduction edge passes over up to as many empty levels that are spread over fewer than ten atoms.", "run_times": ["r²SCAN and HSE06 on the channel's crystal (4 atoms): 11 s on 16 vCPUs (Intel Xeon).", "melt, quench and vibrations of the glass with PET-MAD, 6 runs (106 atoms): 1,313 to 2,566 s each on 4 vCPUs (AMD EPYC, Intel Xeon).", "r²SCAN relaxation of the glass in the DFT code, 6 runs (106 atoms): 269 to 445 s each on 16 vCPUs (AMD EPYC, Intel Xeon).", "levels of the glass in the DFT code, once with HSE06 and twice with dielectric-dependent PBE0, 6 runs (106 atoms): 243 to 500 s each on 16 vCPUs (AMD EPYC, Intel Xeon).", "melt and quench of the insulator on the channel with PET-MAD, 10 runs (287 atoms): 1,179 to 2,441 s each on 16 vCPUs (AMD EPYC).", "r²SCAN relaxation of the stack in the DFT code, 10 runs (377 atoms): 474 to 2,913 s each on 16 vCPUs (AMD EPYC, Intel Xeon)."]}